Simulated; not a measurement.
{"formula": "SrCa4O5", "space_group": "C2/m", "property": "point defect", "of": {"defect": "Mn on Ca's site", "site": ["Ca", "4i", 0.399, 0, 0.5952]}, "method": {"name": "HSE06 supercell at one k-point, with the atoms held where r²SCAN left them after a search in PBEsol, and corrected for its size", "program": "VASP 6.6.1, with our DFT code for the band gap and the permittivities, and pydefect 0.10.1 for the correction", "known_error": "Twelve levels of V to Ni in five semiconductors, none an oxide or halide, lay 0.2 eV too near the valence band on average and up to 0.75."}, "notes": ["VASP then ran HSE06 on four of the defect's structures and on the perfect cell, with the atoms held. Those are the states that were stable in r²SCAN or might become so, with any other spin that lay lowest in PBEsol but that neither of the two could hold, and the hybrid hasn't tested any other charge. The valence-band top is the perfect cell's highest level, moved by r²SCAN's step from its k-point to the true top, and the gap of 5.2 eV is HSE06's by our DFT code.", "Where Mn has a partly filled d or f shell, its levels are less sure, since its structures and spins come from semilocal functionals, and a hybrid too can misplace such a shell.", "Only the nearest neighbours are listed, so longer bonds may be left out.", "The remaining notes are on the crystal's structure and ground state.", "The gap in r²SCAN is typically 20 to 30% too narrow, by our tests."], "caution": "Some of these results are doubtful; see the notes after them.", "values": {"host_band_gap_eV": 5.16, "stable_charges": [2, 1, 0], "transition_levels": [{"charges": "+2/+1", "above_valence_band_eV": 1.13, "below_conduction_band_eV": 4.03}, {"charges": "+1/0", "above_valence_band_eV": 1.98, "below_conduction_band_eV": 3.18}]}, "structure": {"cell": {"a": 11.429, "b": 3.44, "c": 8.452, "beta": 119.49}, "sites": [["Sr", "2a", 0, 0, 0], ["Ca", "4i", 0.1979, 0, 0.7962], ["Ca", "4i", 0.399, 0, 0.5952], ["O", "2c", 0, 0, 0.5], ["O", "4i", 0.2039, 0, 0.3082], ["O", "4i", 0.3951, 0, 0.1074]], "relaxed_in": "r²SCAN", "starting_structure": "a calculated one from the Alexandria database"}, "ground_state": {"method": "r²SCAN", "program": "our DFT code", "energy_above_hull_meV_per_atom": 20, "magnetic_order": "none"}, "notes_on_the_results": {"notes": ["Charges from +3 to −1 were calculated, in a supercell of 80 atoms whose images lie 10.9 Å apart. There, at one mean-value k-point, away from Γ, VASP relaxed 30 defect structures with PBEsol, and then, with r²SCAN, the best at each charge that the defect held. A relaxation stops, often at its first step in the second functional, once it is predicted to gain under 4 meV more in the first or 8 meV in the second, and that gain is counted. One that runs out of steps may have up to 50 meV left. The size correction (after Kumagai and Oba) uses a static permittivity of 15.0 to 16.1 by axis. Of two sites it is on the one that is lowest at a charge of +3, by 0.04 eV in PBEsol. Its other charges were started only there, and on another site its levels may differ.", "As the Fermi level rises through the gap, the defect's charge goes from +2 to +1, then 0. (+2/+1) lies 1.13 eV above the valence-band top and 4.03 eV below the conduction-band bottom. (+1/0) lies 1.98 eV above the valence-band top and 3.18 eV below the conduction-band bottom. No negative state was found to be stable in the gap (though the crossing (0/−1) lies only 0.31 eV inside the conduction band).", "Counting from the valence-band top, the study from r²SCAN's energies, in the same gap, has (+2/+1) at 1.67 eV; (+1/0) at 2.33 eV.", "At a charge of +2, with three unpaired electrons and 94% of the atoms' spin on one Mn, it has 6 O at 1.97 to 2.05 Å, where Ca had 6 O at 2.35 to 2.46 Å. At a charge of +1, with four unpaired electrons and 96% of the atoms' spin on one Mn, it has 6 O at 1.99 to 2.56 Å, where Ca had 6 O at 2.35 to 2.46 Å. At a charge of 0, with five unpaired electrons and 96% of the atoms' spin on one Mn, it has 6 O at 2.25 to 2.48 Å, where Ca had 6 O at 2.35 to 2.46 Å.", "HSE06 often makes so wide a gap too narrow, by a few tenths of an eV or, in the widest, by over 2 eV, so levels may lie further from one edge or both than is given, and one just inside the true gap may be missed."]}, "run_times": {"this_property": ["Our DFT code, r²SCAN single point (10 atoms, 81 k-points): 8 s on 4 vCPUs (AMD EPYC).", "Our DFT code, HSE06 single point (10 atoms, 36 k-points): 27 s on 16 vCPUs (AMD EPYC).", "Our DFT code, r²SCAN single point with band energies (10 atoms, 144 k-points, bands at 4 k-points): 10 s on 4 vCPUs (AMD EPYC).", "Our DFT code, r²SCAN DFPT Γ-point phonons, permittivity and Born charges with their ground state (10 atoms, 81 k-points, further k-points of its own for the field's response): 19 s on 16 vCPUs (AMD EPYC).", "pydefect, finite-size charge corrections, 32 runs: 2 to 4 s each on 4 vCPUs, summing to 78 s.", "Its runs, timed or not, include those on the perfect crystal, and the semilocal search for the defect's structures."]}}